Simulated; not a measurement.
{"formula": "ZnS", "space_group": "P6_3mc", "property": "surface energy and band edges", "of": {"face": "(1 1 -2 1)", "terminations": ["Zn (out of ZnS), with ZnS at 0.17 Å, ZnS at 0.36 Å, ZnS at 0.55 Å, ZnS at 0.74 Å, ZnS at 0.93 Å, ZnS at 1.12 Å, ZnS at 1.31 Å, ZnS at 1.50 Å, ZnS at 1.69 Å and ZnS at 1.88 Å beneath it as cut", "S (out of ZnS), with ZnS at 0.17 Å, ZnS at 0.36 Å, ZnS at 0.55 Å, ZnS at 0.74 Å, ZnS at 0.93 Å, ZnS at 1.12 Å, ZnS at 1.31 Å, ZnS at 1.50 Å, ZnS at 1.69 Å and ZnS at 1.88 Å beneath it as cut"]}, "method": {"name": "r²SCAN on a slab", "program": "dft"}, "notes": ["The cut shares one plane's atoms unevenly between the two sides, and a face that ends in a whole plane can have very different values.", "The cut breaks 10.2 Zn–S (2.33 to 2.34 Å) bonds per nm², for the two new faces together.", "The slab's two sides differ, so its energy and stress are their means, and any pair of numbers is in the order of the terminations.", "The slab is bare and stoichiometric. A learned potential (PET-OMat) chose its cut.", "The remaining notes are on the crystal's structure and ground state.", "The gap in r²SCAN is typically 20 to 30% too narrow, by our tests."], "caution": "Some of these results are doubtful; see the notes after them.", "values": {"mean_surface_energy_J_per_m2": null, "ionisation_energy_eV": null, "electron_affinity_eV": null}, "structure": {"cell": {"a": 3.811, "c": 31.137}, "sites": [["Zn", "2a", 0, 0, 0], ["Zn", "2a", 0, 0, 0.2002], ["Zn", "2b", "1/3", "2/3", 0.1001], ["Zn", "2b", "1/3", "2/3", 0.4001], ["Zn", "2b", "1/3", "2/3", 0.8001], ["S", "2a", 0, 0, 0.0749], ["S", "2a", 0, 0, 0.2751], ["S", "2b", "1/3", "2/3", 0.1752], ["S", "2b", "1/3", "2/3", 0.475], ["S", "2b", "1/3", "2/3", 0.8751]], "relaxed_in": "r²SCAN", "starting_structure": "a measured one from the Crystallography Open Database", "slab": {"atoms": 180, "thickness_A": 17.1, "surface_cell": {"a": 6.6, "b": 31.37, "gamma": 84.0}}}, "ground_state": {"method": "r²SCAN", "program": "dft", "energy_above_hull_meV_per_atom": 0, "magnetic_order": "none"}, "notes_on_the_results": {"notes": ["As cut, the slab has an electric field inside, from a polar cut or from charge that passes between its sides, and it wasn't relaxed. Another termination of this face needn't have one. Such a field tilts a slab's levels, and makes its energy depend on its thickness. So its figures are unreliable, and none is given as a value."], "on_the_method": {"known_error": "None applies, since it gives no value."}}, "run_times": {"this_property": ["The learned potential PET-OMat, first guess at the structure, which DFT may not use (20 atoms): 12 s on 4 vCPUs (AMD EPYC).", "The learned potential PET-OMat, screening and relaxations of candidate slabs, 6 runs: from 9 s (at most 128 atoms) to 3.4 min (at most 200 atoms, 6 faces) on 16 vCPUs (Intel Xeon), summing to 9.1 min.", "r²SCAN relaxation in a fixed cell, 8 runs (cell with vacuum): from 57 s (80 atoms, 5 k-points, 5 steps) to 6.8 min (280 atoms, 2 k-points, 6 steps) on 16 vCPUs (AMD EPYC), summing to 25 min.", "r²SCAN single point, 18 runs: from 12 s (20 atoms, 52 k-points) to 18 min (180 atoms, 18 k-points, cell with vacuum) on 16 vCPUs (AMD EPYC), summing to 66 min.", "r²SCAN single point, 3 runs (20 atoms): from 14 s (40 k-points) to 33 s (88 k-points) on 4 vCPUs (AMD EPYC), summing to 69 s.", "r²SCAN single point with band energies, 4 runs (cell with vacuum): from 4.6 min (120 atoms, 8 k-points, bands at 15 k-points) to 16 min (280 atoms, 2 k-points, bands at 9 k-points) on 16 vCPUs (AMD EPYC), summing to 43 min.", "r²SCAN single point with band energies (20 atoms, 36 k-points, bands at 1 k-point): 8 s on 4 vCPUs (AMD EPYC).", "HSE06 single point (20 atoms, 36 k-points): 25 s on 16 vCPUs (AMD EPYC).", "HSE06 single point, 2 runs (cell with vacuum): 31 min (80 atoms, 5 k-points) and 48 min (120 atoms, 2 k-points) on 32 vCPUs.", "HSE06 single point, out of memory, 2 runs (180 atoms, 2 k-points, cell with vacuum): 1.8 to 1.9 min each on 16 vCPUs (AMD EPYC).", "Together these used 82 vCPU-hours.", "These runs were for 6 cuts of its faces together."]}}